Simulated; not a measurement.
{"formula": "YRh6Si4", "space_group": "P-6m2", "property": "Bader charges", "method": {"name": "r²SCAN, with Bader's analysis of the density", "program": "our DFT code", "known_error": "In our tests on over 100 crystals, our DFT code's and VASP's mean charges of an element differed by 0.01 e in the median, and by about 0.3 e at most, in perchlorates, where our DFT code's match a calculation with all the electrons."}, "notes": ["Sites are numbered by element in the order of the structure's list, and are given only where an element's atoms differ by 0.05 e or more.", "A Bader charge is not an oxidation state: in a salt it's usually smaller, and in an alloy it also counts how the atoms share the space.", "Our own script averages the atoms' charges, and gives any maximum of the density on a bond between two like atoms of a non-metal or metalloid to those atoms.", "Electrons between the atoms, as in an electride, count as an atom's unless the density has a maximum there."], "values": {"mean_charges_e": {"Y": 1.81, "Rh": -0.75, "Si": 0.68}, "charges_of_unlike_sites_e": {"Rh1": -0.7, "Rh2": -0.81, "Si1": 0.93, "Si2": 0.59}, "mean_basin_volumes_Å3": {"Y": 14.1, "Rh": 16.7, "Si": 10.9}}, "structure": {"cell": {"a": 6.966, "c": 3.762}, "sites": [["Y", "1a", 0, 0, 0], ["Rh", "3j", 0.5328, 0.4672, 0], ["Rh", "3k", 0.1986, 0.8014, 0.5], ["Si", "1c", "1/3", "2/3", 0], ["Si", "3k", 0.7995, 0.2005, 0.5]], "relaxed_in": "r²SCAN", "starting_structure": "a calculated one from the Alexandria database"}, "ground_state": {"method": "r²SCAN", "program": "our DFT code", "energy_above_hull_meV_per_atom": 0, "magnetic_order": "none"}, "run_times": {"this_property": ["Our DFT code, r²SCAN single point with Bader charges (11 atoms, 637 k-points): 53 s on 4 vCPUs (AMD EPYC)."]}}